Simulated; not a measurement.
{"formula": "Cs2MoO4", "space_group": "Pnma", "property": "relaxed structure and formation energy", "method": {"name": "r²SCAN", "program": "dft", "known_error": "On oxides and halides in our tests, it missed measured formation enthalpies by 0.07 eV per atom and volumes by 1% on average. Its competing phases and elements may have used one too. Put on one zero, their energies agreed within 0.13 meV per atom in nine of ten, but about one magnetic run in fifty ended in another state."}, "notes": ["A learned potential took the relaxation's first steps, and DFT finished it. No distortion of lower symmetry was looked for, except any that an order of spins or orbitals brings, so the crystal may be unstable against one.", "The hull is built from a list of measured and predicted phases of these elements, in the same method. Most of those were relaxed by a learned potential and then loosely by DFT, which in a few left the potential's cell as it was.", "In our tests the cohesive energies of 22 transition metals missed by 0.4 eV per atom on average, and a compound carries its elements' errors in proportion.", "A label such as Cs1 counts that element's sites, in the structure's order.", "The formation energy is relative to bcc Cs, bcc Mo and O₂ molecules.", "The relaxed crystal is itself among the listed phases, one from the Materials Project.", "In a wide-gap oxide of Ti, V, Nb, Ta, Mo or W, the gap in r²SCAN is typically 0 to 15% below the measured edge of absorption, by our tests."], "caution": "Some of these results are doubtful; see the notes after them.", "values": {"formation_energy_eV_per_atom": -2.291, "energy_above_hull_meV_per_atom": 0, "cohesive_energy_eV_per_atom": 4.91, "band_gap_eV": 5.09, "gap_is_direct": true, "least_direct_gap_eV": 5.09, "density_g_per_cm3": 4.35, "volume_Å3_per_atom": 23.19, "magnetic_order": "none", "dimensions_of_bonding": 3, "is_polar": false, "nearest_neighbours_Å": {"Mo–O": 1.77, "Cs–O": 2.98}, "neighbours": {"Cs1": "9 O at 3.07 to 3.58 Å", "Cs2": "10 O at 2.98 to 3.66 Å [1 more O at 4.09 Å]", "Mo": "4 O at 1.77 Å [MoO₄ tetrahedron]", "O1": "1 Mo at 1.77 Å and 5 Cs at 3.07 to 3.66 Å", "O2": "1 Mo at 1.77 Å and 4 Cs (1 at 2.98, 1 at 3.34 and 2 at 3.58 Å)", "O3": "1 Mo at 1.77 Å and 5 Cs at 3.08 to 3.59 Å"}, "shortest_distances_of_other_pairs_Å": {"Cs–Mo": 3.8}, "lowest_mixture_of_other_formulas": [{"formula": "Cs2Mo2O7", "space_group": "P2_1/c", "share_of_atoms": 0.524, "formation_energy_eV_per_atom": -2.251}, {"formula": "Cs4MoO5", "space_group": "P-1", "share_of_atoms": 0.476, "formation_energy_eV_per_atom": -1.987, "structure_is_by_analogy": true}], "energy_above_that_mixture_meV_per_atom": -165}, "measured": ["Measured: density 4.36 g/cm³ (orthorhombic, ceramic, 298 K, theoretical density from X-ray lattice parameters, powder XRD).", "Measured: formation enthalpy -1514.6 kJ/mol, or -2.2425 eV/atom (rhombic, 298 K).", "Measured: formation enthalpy -1514 kJ/mol (298.15 K, solution calorimetry).", "Measured: formation enthalpy -1514.6 kJ/mol (rhombic, 298 K).", "Measured: volume 23.15 Å³/atom (diffraction)."], "structure": {"cell": {"a": 8.543, "b": 6.539, "c": 11.626}, "sites": [["Cs", "4c", 0.0101, 0.25, 0.2058], ["Cs", "4c", 0.3299, 0.25, 0.9152], ["Mo", "4c", 0.2745, 0.25, 0.5785], ["O", "4c", 0.206, 0.25, 0.4344], ["O", "4c", 0.4811, 0.25, 0.5811], ["O", "8d", 0.2028, 0.0281, 0.6482]], "relaxed_in": "r²SCAN", "before_relaxation": {"source": "a calculated one from the Materials Project", "space_group": "Pnma", "cell": {"a": 8.537, "b": 6.538, "c": 11.606}, "sites": [["Cs", "4c", 0.0098, 0.25, 0.2063], ["Cs", "4c", 0.3293, 0.25, 0.9155], ["Mo", "4c", 0.2741, 0.25, 0.579], ["O", "4c", 0.2053, 0.25, 0.4347], ["O", "4c", 0.4808, 0.25, 0.5812], ["O", "8d", 0.2029, 0.0282, 0.649]]}}, "notes_on_the_results": {"notes": ["Another structure of this formula, one built by analogy with a form of Rb₂MoO₄, in space group C2/m, lies 4 meV per atom above the crystal, which counts as a tie, and has nearly the same volume.", "No moments survive from a start with parallel spins.", "The band gap is direct, at Γ."]}, "run_times": {"relaxation_and_ground_state": ["The learned potential PET-MAD, first guess at the structure, which DFT may not use (28 atoms): 15 s on 4 vCPUs (AMD EPYC).", "r²SCAN single point (28 atoms, 18 k-points, spin-polarised): 36 s on 4 vCPUs (AMD EPYC).", "r²SCAN single point (28 atoms, 72 k-points): 16 s on 16 vCPUs (AMD EPYC).", "r²SCAN relaxation (28 atoms, 18 k-points, 4 steps): 14 s on 16 vCPUs (AMD EPYC).", "r²SCAN single point with band energies, 2 runs (28 atoms, 18 k-points): 11 s (bands at 18 k-points) and 17 s (bands at 38 k-points) on 16 vCPUs (AMD EPYC).", "Together these used 19 vCPU-minutes."]}}